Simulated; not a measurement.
{"material": "perovskite SrTiO₃, as a (110) film clamped to the lattice of SrIrO₃", "wanted": "its permittivity, soft modes and gap, as a capacitor's dielectric", "series": ["perovskite SrTiO₃, as a (hkl) film clamped to the lattice of SrIrO₃: the film's plane changes", "perovskite SrTiO₃, as a (110) film clamped to the lattice of an electrode: the electrode changes"], "method": "Plane-wave PAW DFT in VASP 6.6.1 (a patched build, r10), at 0 K and without spin, in a neutral periodic cell, Sr₄Ti₄O₁₂. It has a cutoff of 600 eV, mostly the GW potentials, a correction for Pulay stress, and 16 k-points, moved a quarter of a step off Γ. The learned potential PET-MAD searched for distortions from 34 shaken starts, in 2 orientations, and PBEsol relaxed its lowest 2 minima and went on from the lowest. Each functional relaxed the atoms and the lattice itself, and went on downhill wherever a vibration at Γ was unstable, alone or with a strain, whose stiffness was taken from the learned potential. So only distortions with this cell's period were tried. The film is a bulk cell with no surfaces, which can stretch and shear out of its plane. Its strain is counted from the stress-free cell's lattice in the same functional, made cubic at its own volume, and is positive in tension. The electrode gives only its lattice, which is relaxed in that functional without spin. The misfit is between the two crystals' lattices, each averaged to its ideal phase's symmetry. Force constants are by central differences: along all 57 directions in PBEsol, and along the soft and polar ones (11 in r²SCAN+rVV10 and 14 in the LDA) in the others, with PBEsol's between the rest. Optical permittivities and Born charges are by perturbation theory, which VASP doesn't have for meta-GGAs. So each permittivity that is labelled r²SCAN+rVV10 has that functional's structure and forces, but PBEsol's optical part and Born charges on that structure. For fields of 1 MV/cm, the atoms are relaxed at fixed strain under the field's forces on their zero-field Born charges, with the symmetry that the field leaves. Gaps are on a finer mesh through Γ. A hybrid's is for the r²SCAN+rVV10 structure, as PBEsol's gap there plus the hybrid's change from it on a coarse mesh. The dielectric-dependent hybrid is PBE0 with its share of exact exchange set to 1 over PBEsol's mean optical permittivity there.", "definitions": "Permittivities are relative and at fixed strain, for one domain with classical ions at 0 K, and have no part from moving walls, hopping defects or carriers. a, b and c are the conventional axes of the ideal perovskite structure, as this cell deforms them. Where it shears them, values along a, b and c are along the three perpendicular directions that lie nearest to them. A mean is a third of the trace. A numerical range is for every force constant being 0.1 eV/Å² stiffer or softer, and a permittivity is given as over a value where a direction that carries a dipole is too flat to resolve. The permittivity between two fields is the change in electric displacement over the change in field, each applied to the relaxed cell. An axis's soft mode is the lowest transverse vibration that gives at least a tenth of the ions' permittivity along it, or else the one that gives most. Where several give about a tenth, a slight change in the forces can change which that is. Even with no strain, a film's plane can split equal vibrations, and so their share. A negative frequency is an imaginary one. A polar distortion is one that allows a polarisation which the ions on their ideal sites wouldn't, and may be only a dopant's off-centring. Shifts are from the nearest ideal sites, less the anions' mean shift. Their polarisation has no part from the electrons, and includes that of the atoms that move around a dopant or vacancy, which isn't ferroelectricity. Space groups hold within 0.012 Å, and coordinations are Hoppe's effective ones. A cell's framework is the bonds of the cations on Ti's sites, up to 1.3 times each one's mean length. The cell counts as its phase while it keeps most of the ideal framework's bonds, gains few others, and keeps roughly its shape, so it may be tilted, distorted, or rebuilt around a dopant.", "known_errors": ["Against measurements, where the first method is judged by marks that were set beforehand. In these checks alone, a cell with any polar distortion counts as having a 1/ε of 0, since none of the measured crystals is ferroelectric.", "1/ε of titanates and KTaO₃ at room temperature, in r²SCAN+rVV10, PBEsol and the LDA: 5 values are off by a mean 46%, 61% and 32%, or with signs −43%, −61% and −12% (mark 20%). That misses. Scored again afterwards, with each polar cell's own permittivity: 5 values are off by a mean 36%, 42% and 32%, or with signs −33%, −41% and −12%.", "1/ε of rutile, titanates and BaZrO₃ under 50 K, in r²SCAN+rVV10, PBEsol and the LDA: 6 values are off by a mean 32%, 49% and 31%, or with signs −27%, −49% and −2.7% (mark 20%). That misses.", "1/ε between undoped oxides or their axes, in r²SCAN+rVV10, PBEsol and the LDA: 20 changes are off by 23%, 24% and 26% of their mean size (mark 50%); the sign is right in 20, 20 and 20 of 20 (mark 80%). That passes. Scored again afterwards, with each polar cell's own permittivity: 20 changes are off by 24%, 26% and 26% of their mean size; the sign is right in 20, 19 and 20 of 20.", "Whether a crystal, alloy or strained film is ferroelectric when cold, in r²SCAN+rVV10, PBEsol and the LDA: it's right in 17, 15 and 17 of 19 (mark 80%). That passes.", "Anatase's soft mode under strain, with no measurement on strained rutile, in r²SCAN+rVV10, PBEsol and the LDA: 3 changes are off by 113%, 121% and 62% of their mean size (mark 50%); the sign is right in 3, 3 and 3 of 3 (mark 100%). That misses.", "SrTiO₃'s permittivity between ±1 MV/cm at room temperature, from a fit that is probably extrapolated, and which of two directions in rutile a field lowers more, in r²SCAN+rVV10, PBEsol and the LDA: 1 value is off by 39%, 54% and 17%, or with signs 39%, 54% and 17% (mark 30%); the sign is right in 1, 1 and 1 of 1 (mark 100%). That misses.", "Undoped oxides' soft modes at room temperature, in r²SCAN+rVV10, PBEsol and the LDA: 11 values are off by a mean 17%, 27% and 15%, or with signs −14%, −27% and −9% (mark 15%). That misses.", "Lattice constants from rutile to RuO₂, IrO₂ and SnO₂, in r²SCAN+rVV10, PBEsol and the LDA: 6 changes are off by 10%, 17% and 16% of their mean size (mark 20%); the sign is right in 6, 6 and 6 of 6 (mark 100%). That passes.", "Undoped oxides' lattice constants at room temperature, in r²SCAN+rVV10, PBEsol and the LDA: 12 values are off by a mean 0.2%, 0.3% and 1.2%, or with signs −0.2%, −0.3% and −1.2% (mark 0.5%). That passes.", "Undoped oxides' optical permittivity, which for the first method is PBEsol's on its structure, in r²SCAN+rVV10, PBEsol and the LDA: 7 values are off by a mean 15%, 16% and 15%, or with signs 15%, 16% and 15% (mark 10%). That misses.", "Undoped oxides' gaps, mostly optical ones, in HSE06, the dielectric-dependent hybrid, r²SCAN+rVV10, PBEsol and the LDA: 18 values are off by a mean 8%, 6%, 29%, 42% and 40%, or with signs −2.6%, 3.0%, −29%, −42% and −40% (mark 10%); 11 changes are off by 38%, 20%, 38%, 48% and 43% of their mean size (mark 50%); the sign is right in 10, 11, 10, 9 and 10 of 11 (mark 80%). That passes.", "Undoped SrTiO₃ is slightly ferroelectric here in r²SCAN+rVV10 and PBEsol, but not in the LDA, so a change that undoes this can raise its permittivity. The real crystal isn't polar even when cold, because of its ions' quantum motion, which is left out here.", "A ferroelectric cell's permittivity is that of one frozen domain. So a dopant or strain that makes it more polar can lower it here, and yet raise it at room temperature, by bringing the Curie point nearer. No such permittivity has a check against measurements.", "A finer k-mesh moved a soft mode's force constant by up to 0.1 eV/Å² in rutile, anatase and SrTiO₃, which is about 3% of a permittivity of 100, and 30% of one of 1,000. Equivalent axes can differ by as much. Four cases were repeated whole on finer meshes, which moved their gaps by under 1%.", "In the first 63 repeats in Quantum ESPRESSO, with other potentials, PBEsol's 1/ε differed by a median 3%. Soft crystals differed more: KTaO₃'s permittivity was about 330 here and 2,500 there, and BaO's 109 and 75.", "The learned potential slightly favours polar forms. Of the first 135 cells that were searched again from another seed, two ended lower, by 1 and 4 meV per formula unit. "], "doubts": ["Some of these results are doubtful; see the notes after them."], "static_permittivity_normal_to_the_film": {"r²SCAN+rVV10": 560, "PBEsol": 229, "LDA": 424}, "static_permittivity_along_a_b_c": {"r²SCAN+rVV10": [960, 960, 107], "PBEsol": [293, 293, 103], "LDA": [630, 630, 306]}, "mean_static_permittivity": {"r²SCAN+rVV10": 680, "PBEsol": 229, "LDA": 520}, "principal_static_permittivities": {"r²SCAN+rVV10": [87.6, 580, 1370], "PBEsol": [80.8, 251, 357], "LDA": [293, 437, 830]}, "optical_permittivity_along_a_b_c": {"PBEsol on the r²SCAN+rVV10 structure": [6.21, 6.21, 5.92], "PBEsol": [6.12, 6.12, 5.88], "LDA": [6.28, 6.28, 6.17]}, "normal to the film": {"static_permittivity's_numerical_range": {"r²SCAN+rVV10": [392, "no upper bound"], "PBEsol": [188, "no upper bound"], "LDA": [355, "no upper bound"]}, "permittivity_between_fields_of_±1_MV_per_cm": {"r²SCAN+rVV10": 265, "PBEsol": 289, "LDA": 239}, "polarisation_gained_in_each_field_uC_per_cm2": {"r²SCAN+rVV10": [32.12, 14.56], "PBEsol": [40.46, 10.51], "LDA": [28.14, 13.96]}, "energy_stored_in_each_field_J_per_cm3": {"r²SCAN+rVV10": [5.3, 5.4], "PBEsol": [5.31, 4.4], "LDA": [5.57, 5.39]}}, "soft_mode_along_a_b_c_per_cm": {"r²SCAN+rVV10": [39, 39, 26], "PBEsol": [47, 47, 34], "LDA": [54, 54, 29]}, "its_share_of_the_ions'_permittivity": {"r²SCAN+rVV10": [0.51, 0.51, 0.21], "PBEsol": [0.14, 0.14, 0.24], "LDA": [0.52, 0.52, 0.47]}, "the_cell's_lowest_and_highest_optical_vibration_per_cm": {"PBEsol": [34, 811]}, "gap_eV": {"r²SCAN+rVV10": 2.34, "PBEsol": 2.07, "LDA": 2.02, "HSE06": 3.46, "dielectric-dependent hybrid": 3.42}, "dielectric-dependent_hybrid's_share_of_exact_exchange": 0.164, "space_group": {"r²SCAN+rVV10": "Cc, with a polar distortion", "PBEsol": "Cc, with a polar distortion", "LDA": "Cc, with a polar distortion"}, "a_b_c_A": {"r²SCAN+rVV10": [3.904, 3.905, 3.934], "PBEsol": [3.898, 3.898, 3.927], "LDA": [3.859, 3.859, 3.894]}, "angles_deg": {"r²SCAN+rVV10": [90.0, 90.0, 90.9], "PBEsol": [90.0, 90.0, 90.9], "LDA": [89.9, 89.9, 91.1]}, "volume_per_formula_unit_A3": {"r²SCAN+rVV10": 59.95, "PBEsol": 59.67, "LDA": 57.98}, "mean_polar_shift_of_Ti_along_a_b_c_A": {"r²SCAN+rVV10": [-0.025, -0.027, 0.088], "PBEsol": [-0.045, -0.045, 0.093], "LDA": [-0.021, -0.02, 0.054]}, "polarisation_of_the_ions'_shifts_by_formal_charges_uC_per_cm2": {"r²SCAN+rVV10": 14.3, "PBEsol": 17.2, "LDA": 9.4}, "mean_angle_at_the_anions_that_join_octahedra_deg": {"r²SCAN+rVV10": 172.6, "PBEsol": 169.9, "LDA": 170.2}, "as_a_film": {"normal_along_a_b_c": [0.71, 0.71, 0.0], "electrode's_a_A": {"r²SCAN+rVV10": [3.934], "PBEsol": [3.927], "LDA": [3.894]}, "strain_of_a_that_sets_the_plane_percent": {"r²SCAN+rVV10": [0.94], "PBEsol": [0.88], "LDA": [1.05]}, "mean_stress_in_the_plane_GPa": {"r²SCAN+rVV10": 2.9, "PBEsol": 2.6, "LDA": 3.4}, "energy_over_the_stress-free_cell_meV_per_formula_unit": {"r²SCAN+rVV10": 10.0, "PBEsol": 7.8, "LDA": 12.9}}, "what_explains_them_in_r²SCAN+rVV10": {"by_element": {"Sr": {"mean_bond_A": 2.752, "shortest_bond_A": 2.64, "coordination": 11.6, "largest_shift_A": 0.08, "mean_PBEsol_born_charge_along_a_b_c_e": [2.54, 2.54, 2.56]}, "Ti": {"mean_bond_A": 1.951, "shortest_bond_A": 1.88, "coordination": 5.8, "largest_shift_A": 0.1, "mean_PBEsol_born_charge_along_a_b_c_e": [7.12, 7.12, 6.61]}, "O": {"largest_shift_A": 0.12, "mean_PBEsol_born_charge_along_a_b_c_e": [-3.22, -3.22, -3.06]}}, "framework's_bonds": {"ideal": 24, "lost": 0, "new": 0}, "valence_edge": {"over_the_mean_potential_at_the_oxygen_cores_eV": 122.23, "elements'_shares": {"O": 0.98}}, "conduction_edge": {"over_the_mean_potential_at_the_oxygen_cores_eV": 124.57, "elements'_shares": {"Ti": 0.94}}}, "changes": {"from": "perovskite SrTiO₃, as a (110) film at 0% biaxial strain", "1000 over the static permittivity normal to the film": {"r²SCAN+rVV10": -0.3, "PBEsol": 0.0, "LDA": 1.3, "methods_agree_on_the_sign": "too close to tell", "note": "In r²SCAN+rVV10 this change is only an estimate, since a direction in the cell that it's compared with is too flat to resolve. With a force constant of 0.02 eV/Å² there, 1000 over that cell's permittivity is 2.1, but it could be from 0 to 2.9."}, "1000 over the mean static permittivity": {"r²SCAN+rVV10": -0.1, "PBEsol": 1.1, "LDA": 1.7, "methods_agree_on_the_sign": "too close to tell", "note": "In r²SCAN+rVV10 this change is only an estimate, since a direction in the cell that it's compared with is too flat to resolve. With a force constant of 0.02 eV/Å² there, 1000 over that cell's permittivity is 1.6, but it could be from 0 to 2.5."}, "the permittivity between fields of ±1 MV/cm normal to the film": {"r²SCAN+rVV10": -15.0, "PBEsol": -21.0, "LDA": 2.0, "methods_agree_on_the_sign": "too close to tell"}, "the gap, in eV": {"r²SCAN+rVV10": -0.05, "PBEsol": -0.04, "LDA": 0.05, "HSE06": -0.05, "dielectric-dependent hybrid": -0.01, "methods_agree_on_the_sign": "no"}}, "r²SCAN+rVV10_structure": {"cell_A": [[3.904, -0.029, -3.934], [3.904, -0.029, 3.934], [0.06, -7.809, -0.001]], "fractional_positions": {"Sr": "0.9937 0.0034 0.5015; 0.9938 0.0034 0.0015; 0.4938 0.5034 0.5015; 0.4937 0.5034 0.0015", "Ti": "0.9904 0.5048 0.7519; 0.9910 0.5054 0.2525; 0.4910 0.0054 0.7525; 0.4904 0.0048 0.2519", "O": "0.0086 0.4802 0.4987; 0.0016 0.5148 0.9987; 0.2665 0.2578 0.7595; 0.5016 0.0148 0.4987; 0.2441 0.2354 0.2385; 0.5086 0.9802 0.9987; 0.2440 0.7585 0.7417; 0.2663 0.7362 0.2555; 0.7663 0.2362 0.7555; 0.7441 0.7354 0.7385; 0.7440 0.2585 0.2417; 0.7665 0.7578 0.2595"}}, "notes_on_the_results": {"doubts": ["In r²SCAN+rVV10, PBEsol and the LDA a vibration that carries a dipole is so soft that the static permittivity normal to the film is uncertain by more than 20%.", "In r²SCAN+rVV10, PBEsol and the LDA a field of 1 MV/cm seems to switch the cell to another polarisation or form, which may even lie slightly lower, so the permittivity between the fields includes that jump, and may not be reversible.", "In r²SCAN+rVV10, PBEsol and the LDA the cell is polar, so its permittivity may be a frozen ferroelectric's, and far from that at room temperature.", "In r²SCAN+rVV10 a vibration is so flat that the space group, and the directions of any tilts or polarisation, aren't settled."]}, "run_times": ["a search with the learned potential PET-MAD, 3 runs (20 atoms): 71 to 157 s each on 16 vCPUs (AMD EPYC).", "PBEsol relaxation in VASP, 7 runs (20 atoms): 125 to 1,559 s each on 16 vCPUs (AMD EPYC, Intel Xeon).", "PBEsol forces on displaced atoms in VASP, 6 runs (20 atoms): 717 to 1,289 s each on 16 vCPUs (AMD EPYC).", "r²SCAN+rVV10 relaxation in VASP, 5 runs (20 atoms): 293 to 4,405 s each on 16 vCPUs (AMD EPYC, Intel Xeon).", "PBEsol permittivity and Born charges by perturbation theory in VASP, 3 runs (20 atoms): 495 to 1,308 s each on 16 vCPUs (AMD EPYC, Intel Xeon).", "r²SCAN+rVV10 forces on displaced atoms in VASP, 6 runs (20 atoms): 593 to 981 s each on 16 vCPUs (AMD EPYC, Intel Xeon).", "r²SCAN+rVV10 relaxation under constant forces in VASP, 5 runs (20 atoms): 1,084 to 1,351 s each on 16 vCPUs (AMD EPYC, Intel Xeon).", "r²SCAN+rVV10 levels on a fine mesh in VASP (20 atoms): 374 s on 16 vCPUs (AMD EPYC).", "PBEsol relaxation under constant forces in VASP, 2 runs (20 atoms): 286 to 807 s each on 16 vCPUs (AMD EPYC).", "PBEsol levels on a fine mesh in VASP, 3 runs (20 atoms): 109 to 212 s each on 16 vCPUs (AMD EPYC, Intel Xeon).", "LDA relaxation in VASP, 4 runs (20 atoms): 513 to 1,220 s each on 16 vCPUs (AMD EPYC).", "LDA forces on displaced atoms in VASP, 4 runs (20 atoms): 135 to 735 s each on 16 vCPUs (AMD EPYC, Intel Xeon).", "LDA permittivity and Born charges by perturbation theory in VASP (20 atoms): 591 s on 16 vCPUs (Intel Xeon).", "LDA relaxation under constant forces in VASP, 2 runs (20 atoms): 309 to 1,046 s each on 16 vCPUs (AMD EPYC).", "LDA levels on a fine mesh in VASP (20 atoms): 176 s on 16 vCPUs (Intel Xeon).", "HSE06 single point in VASP, 2 runs (20 atoms): 371 to 447 s each on 32 vCPUs (AMD EPYC).", "dielectric-dependent hybrid single point in VASP (20 atoms): 318 s on 32 vCPUs (AMD EPYC)."]}